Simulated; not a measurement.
{"formula": "CrPSe2S2", "space_group": "C2/m", "property": "lattice thermal conductivity", "of": {"temperature_K": 300}, "method": {"name": "the phonons' Boltzmann equation with three-phonon, four-phonon and isotope scattering but none by spins, and wave-like tunnelling between branches, on forces from r²SCAN+rVV10", "program": "The DFT code, phono3py 4.13 and FourPhonon 1.3, with our own scripts for the force constants", "known_error": "In our test of r²SCAN+rVV10 near 300 K on 14 crystals of layers or chains, and none of molecules, it was typically a factor of 1.4 from the measured value, and mostly too high. None of those was a metal or a magnet, or held hydrogen."}, "notes": ["The crystal is taken as perfectly ordered, and any mixing of its elements on one kind of site, as in a solid solution, would usually lower the conductivity, and greatly if their masses differ widely.", "The conductivity is a mean over directions, for the perfect lattice as it is at 0 K, whether or not that survives to this temperature.", "The force constants were fitted to the forces in 58 randomly displaced supercells, with Born charges found by perturbation theory with PBEsol+U, on the crystal as relaxed in that, with a U of 2.8 eV on Cr.", "Across weak bonds the value is the least sure: in three layered crystals, other random supercells moved it by 11 to 24%, and the ratio of the best direction to the worst by up to 37%.", "The forces are those of the antiferromagnetic state that was calculated, at 0 K. Heat that the spins carry is left out, and so is their scattering of phonons. That scattering would lower the lattice's part, above all where the spins are disordered. In our test at 300 K, MnF₂, MnO and MnTe, and NiO and Fe₂O₃ with a U, came out at 0.7 to 1.4 times their measured conductivities, but Cr₂O₃ at 3.4 times.", "The strongest bonds set the cubic forces' share, which says little of a loosely held atom.", "The carriers' medians are weighted by the heat that each mode carries, and that of the free path needn't be the product of the other two. These medians follow whichever modes still carry the heat, so more scattering can raise them.", "The carriers' speed along a direction is only its part that way, and the figures that name no direction are of the mean.", "Branches are counted from the lowest at each wavevector.", "The phonons' mesh has 810 wavevectors, and a listed mode's share of the heat is that of all its equivalent wavevectors together. The modes nearest Γ also stand for the longer waves that the mesh misses, so their shares, and those of the lowest frequencies, depend on the mesh.", "Tunnelling between branches is in the conductivity, and is left out of the shares of the heat and of the medians.", "The grains' walls are taken to scatter every phonon. The values by axis within one grain include tunnelling.", "An element's sites are numbered in the order in which the structure lists them.", "The heat capacity and the diffusivity too are the vibrations' alone.", "Wavevectors q are in the reciprocal axes of the conventional cell.", "The remaining notes are on the crystal's structure and ground state.", "Without a U, the gap in r²SCAN+rVV10 of a compound with moments on an open d shell can be several times too narrow.", "r²SCAN+rVV10 can choose the wrong magnetic order, or give one to a crystal that really has none."], "values": {"conductivity_W_per_m_K": 7.5, "conductivity_by_axis_W_per_m_K": {"a": 12, "b": 8.6, "c": 1.7}, "isotopically_pure_conductivity_W_per_m_K": 7.7, "conductivity_in_100_nm_grains_W_per_m_K": 3.9, "conductivity_by_axis_within_one_100_nm_grain_W_per_m_K": {"a": 6.2, "b": 4.8, "c": 0.82}, "frequency_below_which_heat_is_carried_in_100_nm_grains_cm-1": {"50%": 52, "90%": 124}, "percent_of_heat_by_the_lowest_three_branches_in_100_nm_grains": 82, "lattice_thermal_diffusivity_mm2_per_s": 4.5, "isochoric_heat_capacity_MJ_per_m3_K": 1.66, "heat_carriers": {"median_free_path_nm": 82, "median_speed_km_per_s": 2.5, "median_lifetime_ps": 32, "percent_of_heat_capacity_that_carries_half_the_heat": 1.2}, "heat_carriers_along_the_best_direction": {"median_speed_km_per_s": 2.6, "median_lifetime_ps": 33, "percent_of_heat_capacity_that_carries_half_the_heat": 0.62}, "heat_carriers_along_the_worst_direction": {"median_speed_km_per_s": 1.3, "median_lifetime_ps": 49, "percent_of_heat_capacity_that_carries_half_the_heat": 0.21}, "frequency_below_which_heat_is_carried_cm-1": {"50%": 42, "90%": 82}, "percent_of_heat_by_frequency_cm-1": {"0 to 40": 43, "40 to 60": 33, "60 to 80": 14, "80 to 100": 3, "100 to 120": 2, "120 to 140": 3, "over 140": 3}, "percent_of_heat_by_branch": {"1": 24, "2": 34, "3": 32, "4": 1, "5": 0, "6": 1, "7 to 36": 7}, "modes_that_carry_the_most_heat": [{"branch": 3, "at": "q = (1/5, 0, 0)", "equivalent_wavevectors": 2, "frequency_cm-1": 31, "speed_km_per_s": 5.1, "lifetime_ps": 110, "percent_of_heat": 3.0}, {"branch": 3, "at": "q = (0, 1/9, 0)", "equivalent_wavevectors": 2, "frequency_cm-1": 21, "speed_km_per_s": 4.3, "lifetime_ps": 170, "percent_of_heat": 2.5}, {"branch": 2, "at": "q = (1/5, 1/9, 0)", "equivalent_wavevectors": 4, "frequency_cm-1": 21, "speed_km_per_s": 3.0, "lifetime_ps": 150, "percent_of_heat": 2.2}, {"branch": 3, "at": "q = (1/5, 0, −1/9)", "equivalent_wavevectors": 2, "frequency_cm-1": 32, "speed_km_per_s": 4.8, "lifetime_ps": 100, "percent_of_heat": 2.2}, {"branch": 3, "at": "q = (0, 1/9, 1/9)", "equivalent_wavevectors": 4, "frequency_cm-1": 25, "speed_km_per_s": 3.6, "lifetime_ps": 81, "percent_of_heat": 1.8}, {"branch": 3, "at": "q = (1/5, 1/9, 0)", "equivalent_wavevectors": 4, "frequency_cm-1": 41, "speed_km_per_s": 4.9, "lifetime_ps": 43, "percent_of_heat": 1.8}, {"branch": 3, "at": "q = (1/5, 0, 1/9)", "equivalent_wavevectors": 2, "frequency_cm-1": 33, "speed_km_per_s": 4.8, "lifetime_ps": 83, "percent_of_heat": 1.6}, {"branch": 3, "at": "q = (1/5, 1/9, −1/9)", "equivalent_wavevectors": 4, "frequency_cm-1": 41, "speed_km_per_s": 4.7, "lifetime_ps": 42, "percent_of_heat": 1.4}], "heat_capacity_weighted_anharmonic_linewidth_percent_of_frequency": 0.68, "cubic_forces_at_classical_thermal_displacements_percent_of_harmonic": 16, "four_phonon_percent_of_heat_carrying_phonons_scattering": 5, "tunnelling_percent_of_conductivity": 1}, "structure": {"cell": {"a": 11.299, "b": 7.524, "c": 6.19, "beta": 91.71}, "sites": [["Cr", "4g", 0, 0.2436, 0], ["P", "4i", 0.2017, 0, 0.8396], ["Se", "4i", 0.1282, 0, 0.172], ["Se", "4i", 0.3985, 0, 0.7896], ["S", "8j", 0.1352, 0.2276, 0.7098]], "relaxed_in": "r²SCAN+rVV10", "starting_structure": "a calculated one from the Open Quantum Materials Database"}, "ground_state": {"method": "r²SCAN+rVV10", "program": "dft", "energy_above_hull_meV_per_atom": 0, "magnetic_order": "antiferromagnetic"}, "notes_on_the_results": {"notes": ["The conductivity would be 6% higher without four-phonon scattering, and 3% lower in the relaxation-time approximation.", "Our own correction for the longest sound waves, which phono3py's mesh samples poorly, gives 10% of the conductivity.", "By the fitted force constants, the lowest optical mode at Γ is 79 cm⁻¹, with 49% of its kinetic energy on S, 37% on Se (25% on Se1 and 12% on Se2) and 14% on Cr; and the lowest mode of the waves that double the cell, at q = (0, 0, 1/2), is 25 cm⁻¹, moving the atoms mostly along a, with 54% of its kinetic energy on Se (28% on Se1 and 26% on Se2), 19% on S, 17% on Cr and 10% on P. Under 40 cm⁻¹ the fit can be off by tens of cm⁻¹, and can hide a weak instability. A mode can be low because its atoms are heavy, so these shares needn't show which atom is held most loosely.", "A separate calculation of its harmonic spectrum, by frozen waves, found no imaginary mode at its own wavevectors."]}, "run_times": {"this_property": ["Drawing of randomly displaced supercells: 3 s on 4 vCPUs (AMD EPYC).", "r²SCAN+rVV10 single point, 62 runs (spin-polarised): from 35 s (72 atoms, 6 k-points) to 2.4 min (96 atoms, 6 k-points) on 16 vCPUs, summing to 73 min.", "PBEsol+U single point (24 atoms, 18 k-points, spin-polarised): 17 s on 4 vCPUs (AMD EPYC).", "PBEsol+U relaxation, 2 runs (24 atoms, spin-polarised): 19 s (75 k-points, 2 steps) and 20 s (18 k-points, 9 steps) on 16 vCPUs (AMD EPYC).", "PBEsol+U single point with band energies, 2 runs (24 atoms, 75 k-points, spin-polarised): 31 s (bands at 42 k-points) and 32 s (bands at 32 k-points) on 16 vCPUs (AMD EPYC).", "PBEsol+U DFPT permittivity and Born charges with their ground state (24 atoms, 48 k-points, further k-points of its own for the field's response, spin-polarised): 3.6 min on 16 vCPUs (AMD EPYC).", "phono3py and FourPhonon, phonon Boltzmann transport with three-phonon scattering and randomly sampled four-phonon processes, after a fit of force constants to given forces (12 atoms, 810 three-phonon q-points): 4.2 min on 16 vCPUs (AMD EPYC).", "Together these used 22 vCPU-hours."]}}